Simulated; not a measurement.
{"formula": "TaRhAu2", "space_group": "I-4m2", "property": "Bader charges", "method": {"name": "r²SCAN, with Bader's analysis of the density", "program": "our DFT code", "known_error": "In our tests on over 100 crystals, our DFT code's and VASP's mean charges of an element differed by 0.01 e in the median, and by about 0.3 e at most, in perchlorates, where our DFT code's match a calculation with all the electrons."}, "notes": ["A Bader charge is not an oxidation state: in a salt it's usually smaller, and in an alloy it also counts how the atoms share the space.", "Our own script averages the atoms' charges, and gives any maximum of the density on a bond between two like atoms of a non-metal or metalloid to those atoms.", "Electrons between the atoms, as in an electride, count as an atom's unless the density has a maximum there.", "The values leave out spin–orbit coupling."], "structure": {"cell": {"a": 3.991, "c": 8.094}, "sites": [["Ta", "2a", 0, 0, 0], ["Rh", "2c", 0, 0.5, 0.25], ["Au", "2b", 0, 0, 0.5], ["Au", "2d", 0, 0.5, 0.75]], "relaxed_in": "r²SCAN", "starting_structure": "a calculated one from the Alexandria database"}, "values": {"mean_charges_e": {"Ta": 1.63, "Rh": -0.38, "Au": -0.62}, "mean_basin_volumes_Å3": {"Ta": 13.0, "Rh": 16.0, "Au": 17.8}}, "ground_state": {"method": "r²SCAN", "program": "our DFT code", "energy_above_hull_meV_per_atom": 78, "magnetic_order": "none"}, "run_times": {"this_property": ["Our DFT code, r²SCAN single point with Bader charges (4 atoms, 3,200 k-points): 32 s on 4 vCPUs (Intel Xeon)."]}}